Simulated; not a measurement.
{"formula": "BaLaBS4", "space_group": "P2_1/m", "property": "phonon spectrum", "method": {"name": "harmonic phonons by finite displacements in r²SCAN", "program": "The DFT code for the forces and phonopy 4.13 for the interpolation, with our own scripts for the force constants and sums", "known_error": "In our tests of r²SCAN on insulators without moments, the highest optical frequency at Γ, without any longitudinal shift, was typically 1.3% from the measured one (91 crystals) and the entropy at 298 K 1.2% (62), with nine in ten within about 6 and 4%, but one soft polar mode was 30% too low."}, "notes": ["The force constants are from frozen waves at 8 distinct wavevectors, on a superlattice that is at least 12 Å across.", "The LO–TO splitting is from Born charges and ε∞ found by perturbation theory with r²SCAN.", "The optical frequencies at Γ are without the shift of the longitudinal modes.", "The sums over the modes are given whether or not the crystal survives to each temperature, and leave out anharmonicity and thermal expansion.", "An instability between the calculated wavevectors could be missed, as could a weak one to a uniform strain.", "The Debye temperature is that of a Debye spectrum with the same mean frequency, and can lie far from the usual one, which rests on the sound waves.", "The dispersion's lines are in the reciprocal axes of the conventional cell, and run from Γ up to the wave that doubles the primitive cell. A point with * is interpolated, which is least sure for the lowest branches, and can make a real mode imaginary. At ζ = 0 the longitudinal modes have their shift for that direction.", "Wavevectors q are in the reciprocal axes of the conventional cell.", "The remaining notes are on the crystal's structure and ground state.", "The gap in r²SCAN is typically 20 to 30% too narrow, by our tests."], "structure": {"cell": {"a": 6.136, "b": 6.484, "c": 8.634, "beta": 108.96}, "sites": [["Ba", "2e", 0.2011, 0.25, 0.4206], ["La", "2e", 0.281, 0.25, 0.9552], ["B", "2e", 0.6961, 0.25, 0.7986], ["S", "2e", 0.8564, 0.25, 0.0383], ["S", "2e", 0.8943, 0.25, 0.6622], ["S", "4f", 0.4991, 0.509, 0.2482]], "relaxed_in": "r²SCAN", "starting_structure": "a calculated one from the Alexandria database"}, "values": {"has_imaginary_modes": false, "highest_frequency_cm-1": 652, "optical_frequencies_at_gamma_cm-1": [47, 56, 65, 68, 75, 85, 92, 100, 104, 118, 133, 146, 150, 150, 151, 171, 176, 177, 178, 193, 195, 232, 245, 250, 260, 260, 261, 298, 302, 310, 320, 385, 387, 552, 567, 622, 622, 626, 629], "highest_longitudinal_frequency_at_gamma_cm-1": 651, "frequencies_at_zone_boundary_cm-1": {"q = (1/2, 0, 1/2)": [37, 42, 43, 44, 67, 70, 74, 77, 94, 99, 100, 100, 112, 119, 145, 148, 159, 161, 173, 178, 180, 183, 194, 207, 239, 240, 252, 259, 262, 266, 305, 309, 310, 316, 385, 388, 552, 562, 629, 629, 630, 649], "q = (1/2, 0, 0)": [38, 40, 56, 62, 65, 68, 76, 78, 83, 99, 100, 102, 108, 125, 146, 148, 160, 168, 168, 177, 180, 182, 188, 208, 238, 243, 257, 258, 264, 274, 298, 300, 311, 316, 386, 391, 551, 564, 628, 630, 635, 643], "q = (0, 0, 1/2)": [40, 42, 51, 53, 55, 66, 77, 81, 88, 89, 97, 103, 104, 129, 145, 148, 150, 152, 174, 180, 184, 188, 197, 214, 238, 242, 252, 259, 260, 261, 301, 306, 310, 312, 387, 387, 556, 590, 621, 623, 626, 628], "q = (1/2, 1/2, 0)": [45, 45, 66, 66, 76, 76, 78, 78, 97, 97, 110, 110, 120, 120, 149, 149, 159, 159, 171, 171, 195, 195, 211, 211, 247, 247, 257, 257, 276, 276, 300, 300, 306, 306, 382, 382, 552, 552, 620, 620, 638, 638], "q = (1/2, 1/2, 1/2)": [50, 50, 67, 67, 77, 77, 87, 87, 97, 97, 101, 101, 116, 116, 149, 149, 158, 158, 171, 171, 195, 195, 209, 209, 245, 245, 258, 258, 275, 275, 305, 305, 307, 307, 380, 380, 553, 553, 620, 620, 638, 638], "q = (0, 1/2, 1/2)": [50, 50, 62, 62, 68, 68, 81, 81, 95, 95, 106, 106, 131, 131, 147, 147, 153, 153, 168, 168, 191, 191, 208, 208, 249, 249, 257, 257, 279, 279, 300, 300, 301, 301, 381, 381, 558, 558, 611, 611, 637, 637], "q = (0, 1/2, 0)": [51, 51, 62, 62, 68, 68, 77, 77, 87, 87, 111, 111, 135, 135, 143, 143, 155, 155, 164, 164, 192, 192, 214, 214, 244, 244, 254, 254, 280, 280, 301, 301, 306, 306, 380, 380, 554, 554, 611, 611, 640, 640]}, "dispersion_cm-1": {"(ζ, 0, 0)": {"ζ = 0": [0, 0, 0, 47, 56, 68, 69, 75, 85, 92, 100, 104, 119, 133, 150, 150, 151, 171, 176, 176, 178, 191, 195, 210, 232, 245, 250, 260, 260, 269, 298, 302, 310, 324, 387, 389, 552, 568, 622, 622, 626, 648], "ζ = 1/4*": [26, 37, 42, 43, 61, 66, 71, 79, 84, 91, 101, 103, 123, 124, 148, 150, 154, 167, 174, 176, 179, 188, 193, 207, 235, 244, 256, 258, 263, 272, 297, 301, 308, 322, 387, 390, 552, 566, 625, 628, 628, 646], "ζ = 1/2": [38, 40, 56, 62, 65, 68, 76, 78, 83, 99, 100, 102, 108, 125, 146, 148, 160, 168, 168, 177, 180, 182, 188, 208, 238, 243, 257, 258, 264, 274, 298, 300, 311, 316, 386, 391, 551, 564, 628, 630, 635, 643]}, "(0, ζ, 0)": {"ζ = 0": [0, 0, 0, 56, 65, 67, 68, 85, 92, 100, 102, 104, 118, 133, 146, 150, 151, 154, 171, 177, 178, 193, 195, 212, 232, 245, 250, 260, 261, 266, 298, 302, 310, 320, 385, 387, 552, 567, 622, 622, 629, 645], "ζ = 1/4*": [28, 35, 49, 59, 65, 71, 72, 80, 92, 93, 103, 117, 117, 139, 145, 147, 149, 157, 167, 171, 189, 194, 194, 217, 239, 246, 249, 255, 272, 273, 299, 302, 308, 315, 383, 384, 552, 562, 616, 618, 632, 644], "ζ = 1/2": [51, 51, 62, 62, 68, 68, 77, 77, 87, 87, 111, 111, 135, 135, 143, 143, 155, 155, 164, 164, 192, 192, 214, 214, 244, 244, 254, 254, 280, 280, 301, 301, 306, 306, 380, 380, 554, 554, 611, 611, 640, 640]}, "(0, 0, ζ)": {"ζ = 0": [0, 0, 0, 47, 56, 67, 68, 75, 85, 92, 100, 104, 133, 136, 146, 150, 150, 151, 171, 176, 178, 192, 195, 219, 232, 245, 250, 260, 260, 262, 301, 302, 310, 321, 386, 387, 552, 591, 622, 622, 626, 630], "ζ = 1/4*": [24, 26, 46, 48, 59, 65, 67, 74, 88, 90, 98, 105, 124, 131, 146, 150, 150, 151, 175, 176, 179, 192, 196, 217, 234, 244, 251, 260, 261, 262, 301, 303, 310, 317, 386, 388, 554, 590, 622, 623, 626, 629], "ζ = 1/2": [40, 42, 51, 53, 55, 66, 77, 81, 88, 89, 97, 103, 104, 129, 145, 148, 150, 152, 174, 180, 184, 188, 197, 214, 238, 242, 252, 259, 260, 261, 301, 306, 310, 312, 387, 387, 556, 590, 621, 623, 626, 628]}}, "density_of_states": {"bin_width_cm-1": 40, "percent_of_modes": [2, 15, 14, 11, 12, 4, 13, 9, 0, 5, 0, 0, 0, 3, 2, 9, 1]}, "mean_frequency_cm-1": 239, "mean_frequency_by_element_cm-1": {"Ba": 80, "La": 106, "B": 549, "S": 234}, "debye_temperature_of_the_mean_frequency_K": 458, "widest_gap_cm-1": 158, "branch_groups": [{"branches": 24, "range_cm-1": [0, 223], "kinetic_energy_percent": {"S": 49, "Ba": 25, "La": 24}}, {"branches": 6, "range_cm-1": [232, 280], "kinetic_energy_percent": {"S": 95}}, {"branches": 4, "range_cm-1": [296, 324], "kinetic_energy_percent": {"S": 98}}, {"branches": 2, "range_cm-1": [380, 391], "kinetic_energy_percent": {"S": 98}}, {"branches": 2, "range_cm-1": [549, 591], "kinetic_energy_percent": {"B": 86, "S": 13}}, {"branches": 4, "range_cm-1": [611, 652], "kinetic_energy_percent": {"B": 87, "S": 13}}], "zero_point_energy_meV_per_atom": 44.4, "vibrational_free_energy_meV_per_atom": {"50 K": 44, "100 K": 40, "200 K": 23, "298 K": -4, "600 K": -125, "1000 K": -344}, "vibrational_entropy_J_per_K_mol_atoms": {"50 K": 3.9, "100 K": 10.6, "200 K": 21.8, "298 K": 30.0, "600 K": 46.1, "1000 K": 58.5}, "isochoric_heat_capacity_J_per_K_mol_atoms": {"50 K": 6.6, "100 K": 13.0, "200 K": 19.1, "298 K": 21.7, "600 K": 24.0, "1000 K": 24.6}, "isochoric_specific_heat_at_298_K_J_per_g_K": 0.365, "mean_on_site_force_constant_N_per_m": {"Ba": 60, "La": 120, "B": 206, "S": 126}, "rms_displacement_along_one_axis_at_298_K_Å": {"Ba": 0.114, "La": 0.102, "B": 0.099, "S": 0.108}, "rms_displacement_along_one_axis_at_0_K_Å": {"Ba": 0.042, "La": 0.039, "B": 0.061, "S": 0.054}, "rms_displacement_by_axis_at_298_K_Å": {"Ba": {"a": 0.131, "b": 0.106, "c": 0.096}, "La": {"a": 0.1, "b": 0.117, "c": 0.087}, "B": {"a": 0.098, "b": 0.098, "c": 0.098}, "S": {"a": 0.107, "b": 0.116, "c": 0.098}}}, "ground_state": {"method": "r²SCAN", "program": "dft", "energy_above_hull_meV_per_atom": 0, "magnetic_order": "none"}, "notes_on_the_results": {"notes": ["The zone's boundary is listed only where a wave doubles the cell. The softest mode there has 56% of its kinetic energy on Ba, 24% on S and 17% on La. Ba moves furthest."]}, "run_times": {"this_property": ["r²SCAN single point (14 atoms, 96 k-points): 26 s on 4 vCPUs (AMD EPYC).", "r²SCAN single point, 109 runs: from 8 s (14 atoms, 96 k-points) to 31 s (28 atoms, 48 k-points) on 16 vCPUs, summing to 36 min.", "r²SCAN DFPT permittivity and Born charges with their ground state (14 atoms, 54 k-points, further k-points of its own for the field's response): 20 s on 16 vCPUs (AMD EPYC).", "phonopy, phonon spectrum and thermal properties from given force constants (14 atoms): 3 s on 4 vCPUs (AMD EPYC).", "phonopy, phonon density of states from given force constants (14 atoms): 2 s on 4 vCPUs (AMD EPYC).", "phonopy, phonon dispersion from given force constants (14 atoms): 2 s on 4 vCPUs (AMD EPYC).", "Together these used 9.7 vCPU-hours."]}}